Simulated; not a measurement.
{"formula": "RbLiOs2O8", "space_group": "C2/m", "property": "orbital make-up of the electronic states", "method": {"name": "r²SCAN, with Löwdin's projections of the states", "program": "our DFT code", "known_error": "In our tests on 61 crystals, our DFT code and VASP agreed within 0.05 eV on a centre and 1 point on a share nine times in ten, but another choice of orbitals often changes a share by 10 to 60% of itself, and typically moves a centre by 0.1 eV, or by 0.3 for an early metal's d and 0.7 for a metal's p."}, "notes": ["Our DFT code projects the states on free atoms' orbitals, made orthogonal by Löwdin's method, and our own script averages over energy, so counts and shares are approximate.", "A shell's centre is the mean energy of the middle 80% of its filled states, over all its element's atoms, and its marks are the means around their 10% and 90% points. Its count includes its share of the bonds, so a formally empty shell has one too.", "What a shell has below the lowest energy that is counted, as in the 2s bands of N, O and F, is left out, so its count can be short.", "Energies are from the valence-band top, and states are counted down to −12 eV, or −17 for Rb 4p. A shell may have gaps between its marks, so its centre is a mean and needn't be a level. Weight in a distant band can pull a mark far out, and the centre too.", "The shares of the highest filled and the lowest empty state are means over any states that are degenerate with them. Those within 0.3 eV can differ, since a flatter band nearby can outweigh that state.", "The rest of the states lies in shells that aren't named, such as most elements' outer s, or in no orbital, as between the atoms. Most metals' empty p shells aren't projected on, so their neighbours' counts and shares take in part of that weight.", "These states are calculated without spin–orbit coupling, which would split Os 5d and Rb 4p.", "The remaining notes are on the crystal's structure and ground state.", "r²SCAN can choose the wrong magnetic order, or give one to a crystal that really has none."], "caution": "The crystal's structure or ground state is in some doubt; see the notes after the results.", "values": {"filled_shells": {"Rb 4p": {"electrons_per_atom": 6.0, "centre_eV": -10.61, "lower_mark_eV": -10.7, "upper_mark_eV": -10.3}, "Os 5d": {"electrons_per_atom": 4.8, "centre_eV": -7.25, "lower_mark_eV": -7.9, "upper_mark_eV": -3.7}, "O 2p": {"electrons_per_atom": 4.7, "centre_eV": -4.77, "lower_mark_eV": -7.5, "upper_mark_eV": -3.1}}, "shares_within_0.3_eV_of_the_valence_band_top_percent": {"O 2p": 56, "Os 5d": 40, "the rest": 5}, "shares_within_0.3_eV_of_the_conduction_band_bottom_percent": {"O 2p": 52, "Os 5d": 43, "the rest": 4}, "shares_of_the_highest_filled_state_percent": {"O 2p": 57, "Os 5d": 39, "the rest": 4}, "shares_of_the_lowest_empty_state_percent": {"O 2p": 51, "Os 5d": 44, "the rest": 5}}, "structure": {"cell": {"a": 8.362, "b": 5.954, "c": 8.169, "beta": 95.99}, "sites": [["Rb", "2a", 0, 0, 0], ["Li", "2c", 0, 0, 0.5], ["Os", "4i", 0.3856, 0, 0.7033], ["O", "4i", 0.2455, 0, 0.5319], ["O", "4i", 0.3264, 0, 0.9015], ["O", "8j", 0.0084, 0.2489, 0.309]], "relaxed_in": "r²SCAN", "starting_structure": "a calculated one from the Alexandria database"}, "ground_state": {"method": "r²SCAN", "program": "our DFT code", "energy_above_hull_meV_per_atom": 35, "magnetic_order": "antiferromagnetic"}, "notes_on_the_results": {"notes": ["The highest energy at which Rb 4p holds most of the states is −10.48 eV, and the next band begins 2.35 eV above that.", "The remaining notes are on the crystal's structure and ground state.", "In r²SCAN, a gap as narrow as this crystal's is often half the real one, or less."]}, "run_times": {"this_property": ["Our DFT code, r²SCAN single point with density of states (24 atoms, 72 k-points, 462-point k-mesh for the density of states, spin-polarised): 1.7 min on 16 vCPUs (Intel Xeon)."]}}